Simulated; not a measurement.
{"formula": "K2Sc2Sb2O", "space_group": "I4/mmm", "property": "orbital make-up of the electronic states", "method": {"name": "r²SCAN+rVV10, with Löwdin's projections of the states", "program": "our DFT code", "known_error": "In our tests on 61 crystals, our DFT code and VASP agreed within 0.05 eV on a centre and 1 point on a share nine times in ten, but another choice of orbitals often changes a share by 10 to 60% of itself, and typically moves a centre by 0.1 eV, or by 0.3 for an early metal's d and 0.7 for a metal's p."}, "notes": ["Our DFT code projects the states on free atoms' orbitals, made orthogonal by Löwdin's method, and our own script averages over energy, so counts and shares are approximate.", "A shell's centre is the mean energy of the middle 80% of its filled states, over all its element's atoms, and its marks are the means around their 10% and 90% points. Its count includes its share of the bonds, so a formally empty shell has one too.", "What a shell has below the lowest energy that is counted, as in the 2s bands of N, O and F, is left out, so its count can be short.", "Energies are from the Fermi level, and states are counted down to −12 eV, or −17 for K 3p and Sb 5s. A shell may have gaps between its marks, so its centre is a mean and needn't be a level. Weight in a distant band can pull a mark far out, and the centre too.", "Densities of states are of both spins, and are converged to about 5%, except beside narrow peaks and in dips. Those at the Fermi level are averaged over about 0.1 eV, so beside a steep edge they take in its tail.", "The empty d shell of K isn't projected on, though those of Ca, Sr and Ba are. So the other atoms' figures take in part of that weight, and can read up to about a fifth higher than they would beside one of those three.", "The rest of the states lies in shells that aren't named, such as most elements' outer s, or in no orbital, as between the atoms. Most metals' empty p shells aren't projected on, so their neighbours' counts and shares take in part of that weight.", "The d shell of Sc is wide enough to take in part of the neighbours' states, so its weight in the filled states and at the Fermi level can be too high.", "These states are calculated without spin–orbit coupling, which would split Sb 5p.", "The remaining notes are on the crystal's structure and ground state.", "The ground state's two gaps alone don't show whether spin–orbit coupling has inverted the bands."], "caution": "The crystal's structure or ground state is in some doubt; see the notes after the results.", "values": {"filled_shells": {"K 3p": {"electrons_per_atom": 6.0, "centre_eV": -14.54, "lower_mark_eV": -14.6, "upper_mark_eV": -14.5}, "Sc 3d": {"electrons_per_atom": 1.6, "centre_eV": -2.58, "lower_mark_eV": -6.4, "upper_mark_eV": -0.9}, "Sb 5s": {"electrons_per_atom": 1.7, "centre_eV": -8.65, "lower_mark_eV": -9.2, "upper_mark_eV": -7.0}, "Sb 5p": {"electrons_per_atom": 4.3, "centre_eV": -1.64, "lower_mark_eV": -2.9, "upper_mark_eV": -0.6}, "O 2p": {"electrons_per_atom": 5.0, "centre_eV": -4.61, "lower_mark_eV": -5.4, "upper_mark_eV": -3.4}}, "states_at_the_fermi_level_per_eV_per_atom": 0.016, "mean_states_per_eV_per_atom_in_ranges_from_the_fermi_level": {"−1.5 to 0 eV": 0.49, "−0.3 to 0 eV": 0.069, "0 to 0.3 eV": 0.028, "0 to 1.5 eV": 0.29}, "shares_at_the_fermi_level_percent": {"Sb 5p": 50, "Sc 3d": 44, "O 2p": 2, "the rest": 3}, "states_at_the_fermi_level_per_eV_per_atom_of_its_element": {"Sc 3d": 0.025, "Sb 5s": 0.0, "Sb 5p": 0.028, "O 2p": 0.003}}, "structure": {"cell": {"a": 4.48, "c": 17.907}, "sites": [["K", "4e", 0, 0, 0.1802], ["Sc", "4c", 0, 0.5, 0], ["Sb", "4e", 0, 0, 0.389], ["O", "2a", 0, 0, 0]], "relaxed_in": "r²SCAN+rVV10", "starting_structure": "a calculated one from the Alexandria database"}, "ground_state": {"method": "r²SCAN+rVV10", "program": "our DFT code", "energy_above_hull_meV_per_atom": 13, "magnetic_order": "none"}, "notes_on_the_results": {"notes": ["Within 1.5 eV of the Fermi level the density of states, per eV and atom and averaged over about 0.1 eV, is highest (1.01) at the lower end of that range. Within 1.5 eV of the Fermi level it is lowest (0.010) at +0.05 eV.", "The remaining notes are on the crystal's structure and ground state.", "The ground state's bands, in r²SCAN+rVV10, touch or overlap only slightly, and that functional can close a real gap."]}, "run_times": {"this_property": ["Our DFT code, r²SCAN+rVV10 single point with density of states (7 atoms, 8×8×8 k-mesh, 15×15×15 k-mesh for the density of states): 23 s on 16 vCPUs (Intel Xeon)."]}}